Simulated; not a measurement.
{"formula": "SrPt2GaSi", "space_group": "P4/nmm", "property": "plasma frequency and Fermi velocity", "method": {"name": "r²SCAN", "program": "The DFT code and BoltzTraP2 26.3.1", "known_error": "In our tests on 28 metals, its plasma frequencies missed the measured ones by 13% in the median and were mostly too high, most of all in the magnets Fe and FeSn, at 1.7 and 2.6 times the measured."}, "notes": ["BoltzTraP2 interpolated the bands from 680 irreducible k-points. The sums over the Fermi surface are at 300 K, without spin–orbit coupling. The plasma frequency is Drude's, unscreened. All electrons are taken to have one mean free path λ, which isn't calculated. Correlations that make electrons heavier are left out."], "values": {"plasma_frequency_eV": 4.23, "rms_fermi_velocity_1e5_m_per_s": 4.78, "resistivity_times_mean_free_path_1e-16_ohm_m2": 14.9, "lowest_plasma_frequency_eV": 3.11, "highest_plasma_frequency_eV": 4.69, "resistivity_times_mean_free_path_along_best_axis_1e-16_ohm_m2": 11.8, "resistivity_times_mean_free_path_along_worst_axis_1e-16_ohm_m2": 30.6}, "structure": {"origin_choice": 2, "cell": {"a": 4.292, "c": 10.335}, "sites": [["Sr", "2c", 0.25, 0.25, 0.256], ["Pt", "2a", 0.75, 0.25, 0], ["Pt", "2c", 0.25, 0.25, 0.613], ["Ga", "2c", 0.25, 0.25, 0.8663], ["Si", "2b", 0.75, 0.25, 0.5]], "relaxed_in": "r²SCAN", "starting_structure": "a calculated one from the Open Quantum Materials Database"}, "ground_state": {"method": "r²SCAN", "program": "dft", "energy_above_hull_meV_per_atom": 35, "magnetic_order": "none"}, "notes_on_the_results": {"notes": ["The plasma frequency is 4.69 eV in the ab plane and 3.11 along c, with a root mean square of 4.23. On their own k-mesh, these sums have 0.57 states per eV and atom at the Fermi level.", "The resistivity times λ is 11.8 × 10⁻¹⁶ Ω m² in the ab plane and 30.6 along c, with a harmonic mean of 14.9.", "The remaining notes are on the crystal's structure and ground state.", "The crystal lies 35 meV per atom above another structure of this formula, one from OQMD in space group P4/nmm too but with its atoms arranged differently."]}, "run_times": {"this_property": ["r²SCAN single point with band energies (10 atoms, 256 k-points, bands at 50 k-points): 23 s on 4 vCPUs (Intel Xeon).", "r²SCAN single point with band energies, 6 runs (10 atoms, 256 k-points): from 10 s (bands at 126 k-points) to 33 s (bands at 320 k-points) on 16 vCPUs (Intel Xeon), summing to 2.4 min.", "BoltzTraP2, band interpolation and Boltzmann transport, 4 runs (10 atoms, 8 bands): from 7 s (50 irreducible k-points) to 14 s (680 irreducible k-points) on 4 vCPUs (AMD EPYC), summing to 36 s.", "Together these used 43 vCPU-minutes."]}}